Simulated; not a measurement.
{"formula": "Co(CH4N2S)2(SCN)2", "space_group": "P-1", "property": "relaxed structure and formation energy", "method": {"name": "r²SCAN+rVV10", "program": "dft", "known_error": "On molecular and organic crystals with hydrogen in our tests, none with a Hubbard U, it put 14 formation energies 0.1 eV per atom below their measured enthalpies, and made volumes 5% too small, on average. Its competing phases and elements may have used any of our builds. Put on one zero, their energies agreed within 0.13 meV per atom in nine of ten, but about one magnetic run in fifty ended in another state."}, "notes": ["DFT took every step of the relaxation. No distortion of lower symmetry was looked for, except any that an order of spins or orbitals brings, so the crystal may be unstable against one.", "The hull is built from a list of measured and predicted phases of these elements, in the same method. Most of those were relaxed by a learned potential and then loosely by DFT, which in a few left the potential's cell as it was.", "In our tests the cohesive energies of 22 transition metals missed by 0.4 eV per atom on average, and a compound carries its elements' errors in proportion.", "The formation energy leaves out zero-point energy, which matters with so much hydrogen, and in our tests those of compounds rich in N–H bonds lay 0.06 to 0.19 eV per atom below their measured enthalpies.", "An organic compound can lie far above the hull and still keep, since its bonds change only over high barriers.", "A label such as C1 counts that element's sites, in the structure's order.", "Our list of phases has no other structure of this formula, so none was compared.", "Its gap is called direct or indirect in the zone of the magnetic cell, which is twice as large as the crystal's primitive cell and folds its bands.", "Without a U, the gap in r²SCAN+rVV10 of a compound with moments on an open d shell can be several times too narrow.", "r²SCAN+rVV10 can choose the wrong magnetic order, or give one to a crystal that really has none."], "caution": "Some of these results are doubtful; see the notes after them.", "structure": {"cell": {"a": 3.785, "b": 7.47, "c": 10.063, "alpha": 92.1, "beta": 98.39, "gamma": 105.64}, "sites": [["Co", "1a", 0, 0, 0], ["C", "2i", 0.0587, 0.1799, 0.2902], ["C", "2i", 0.4744, 0.7036, 0.1946], ["N", "2i", 0.0954, 0.099, 0.1926], ["N", "2i", 0.4174, 0.4496, 0.7901], ["N", "2i", 0.4386, 0.8031, 0.3003], ["H", "2i", 0.3649, 0.4969, 0.6981], ["H", "2i", 0.3603, 0.9213, 0.2857], ["H", "2i", 0.4026, 0.5298, 0.8717], ["H", "2i", 0.5185, 0.7724, 0.3957], ["S", "2i", 0.0092, 0.2908, 0.424], ["S", "2i", 0.383, 0.7713, 0.0328]], "relaxed_in": "r²SCAN+rVV10", "before_relaxation": {"source": "a measured one from the Crystallography Open Database", "space_group": "P-1", "cell": {"a": 3.855, "b": 7.585, "c": 10.094, "alpha": 92.42, "beta": 98.17, "gamma": 104.17}, "sites": [["Co", "1a", 0, 0, 0], ["C", "2i", 0.0577, 0.1819, 0.2897], ["C", "2i", 0.4805, 0.7064, 0.1957], ["N", "2i", 0.0889, 0.1026, 0.1928], ["N", "2i", 0.4142, 0.4452, 0.7887], ["N", "2i", 0.4447, 0.8045, 0.3007], ["H", "2i", 0.3687, 0.4801, 0.7096], ["H", "2i", 0.3759, 0.9034, 0.2903], ["H", "2i", 0.3909, 0.5092, 0.8577], ["H", "2i", 0.4899, 0.7699, 0.38], ["S", "2i", 0.0123, 0.2948, 0.4236], ["S", "2i", 0.3933, 0.7722, 0.0345]]}}, "values": {"formation_energy_eV_per_atom": -0.156, "energy_above_hull_meV_per_atom": 109, "cohesive_energy_eV_per_atom": 4.31, "band_gap_eV": 1.37, "gap_is_direct": true, "least_direct_gap_eV": 1.37, "density_g_per_cm3": 2.01, "volume_Å3_per_atom": 11.75, "magnetic_order": "antiferromagnetic", "kind_of_order_is_decided_in_this_method": true, "net_moment_μB_per_formula_unit": 0.0, "dimensions_of_bonding": 1, "is_polar": false, "nearest_neighbours_Å": {"N–H": 1.01, "C–N": 1.18, "C–S": 1.62, "Co–N": 1.99}, "neighbours": {"Co": "2 N at 1.99 Å (180° apart) and 4 S (2 at 2.52 and 2 at 2.57 Å) [CoN₂S₄ octahedron, angles 84 to 96°]", "C1": "1 N at 1.18 Å and 1 S at 1.62 Å (N–C–S 180°)", "C2": "2 N at 1.32 Å (121° apart) and 1 S at 1.74 Å", "N1": "1 C at 1.18 Å and 1 Co at 1.99 Å (C–N–Co 158°)", "N2 and N3": "2 H at 1.01 to 1.02 Å (117 to 120° apart) and 1 C at 1.32 Å", "H1 and H4": "1 N at 1.01 to 1.02 Å, facing 1 S at 2.51 to 2.62 Å (N–H···S 140 to 152°)", "H2": "1 N at 1.01 Å, facing 1 N at 2.05 Å (N–H···N 158°)", "H3": "1 N at 1.02 Å, facing 1 S at 2.40 Å (N–H···S 168°)", "S1": "1 C at 1.62 Å", "S2": "1 C at 1.74 Å and 2 Co at 2.52 and 2.57 Å"}, "shortest_distances_of_other_pairs_Å": {"Co–Co": 3.78}, "lowest_mixture_of_other_formulas": [{"formula": "C3H6N6", "space_group": "P2_1/c", "share_of_atoms": 0.522, "formation_energy_eV_per_atom": -0.23}, {"formula": "(NH4)2S5", "space_group": "P2_1/c", "share_of_atoms": 0.261, "formation_energy_eV_per_atom": -0.3, "structure_is_from": "the Materials Project"}, {"formula": "CoS2", "space_group": "Pa-3", "share_of_atoms": 0.13, "formation_energy_eV_per_atom": -0.504, "structure_is_from": "the Materials Project"}, {"formula": "C", "share_of_atoms": 0.07}, {"formula": "N2", "space_group": "P4_2/mnm", "share_of_atoms": 0.017, "formation_energy_eV_per_atom": -0.047, "structure_is_from": "the Materials Project"}], "energy_above_that_mixture_meV_per_atom": 109}, "measured": ["Measured at an unlisted temperature: a = 3.855 Å, b = 7.585 Å, c = 10.094 Å, α = 92.42°, β = 98.17° and γ = 104.17° (Rajarajan et al., Acta Crystallographica E, 2012; COD 2236005). The relaxed volume is 4.3% smaller. In the measured cell, the relaxed fractional coordinates put every atom but H within 0.05 Å of its measured place, and every H within 0.20 Å. A measured place of H is often rough, above all where it was found with X-rays, which hardly see H and put it too near the atom that it is bonded to.", "Measured: volume 12.28 Å³/atom (293 K, diffraction)."], "notes_on_the_results": {"notes": ["Through its 2 N and 4 S, Co shares edges with 2 Co. That count leaves out C.", "The strongest bonds, judged by their lengths, form chains, and the shortest contact between those is H–S at 2.40 Å. Between atoms other than H it is C–N at 3.15 Å.", "Started from a learned potential's guess instead, DFT relaxes the crystal into another form, which isn't clearly lower.", "The formation energy is relative to ferromagnetic fcc Co (lower in r²SCAN+rVV10 than its usual form), graphite, N₂ molecules, H₂ molecules and orthorhombic S₈."]}, "run_times": {"relaxation_and_ground_state": ["The learned potential PET-OMat, first guess at the structure, which DFT may not use (23 atoms): 17 s on 4 vCPUs (AMD EPYC).", "r²SCAN+rVV10 single point, 44 runs: from 6 s (23 atoms, 36 k-points, light settings) to 24 s (92 atoms, 12 k-points, spin-polarised, light settings) on 16 vCPUs (AMD EPYC), summing to 8.5 min.", "r²SCAN+rVV10 single point (23 atoms, 30 k-points, light settings): 11 s on 4 vCPUs (AMD EPYC).", "r²SCAN+rVV10 relaxation, 16 runs (spin-polarised): from 15 s (23 atoms, 24 k-points, 9 steps) to 49 s (23 atoms, 72 k-points, 13 steps) on 16 vCPUs (AMD EPYC), summing to 8.9 min.", "r²SCAN+rVV10 single point with band energies, 2 runs (46 atoms, 80 k-points, spin-polarised): 45 s (bands at 49 k-points) and 70 s (bands at 89 k-points) on 16 vCPUs (AMD EPYC).", "Together these used 5.2 vCPU-hours."]}}